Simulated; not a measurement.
{"formula": "Y3AgGa3Ge2", "space_group": "P-62m", "property": "plasma frequency and Fermi velocity", "method": {"name": "r²SCAN", "program": "The DFT code and BoltzTraP2 26.3.1", "known_error": "In our tests on 28 metals, its plasma frequencies missed the measured ones by 13% in the median and were mostly too high, most of all in the magnets Fe and FeSn, at 1.7 and 2.6 times the measured."}, "notes": ["BoltzTraP2 interpolated the bands from 126 irreducible k-points. The sums over the Fermi surface are at 300 K, without spin–orbit coupling. The plasma frequency is Drude's, unscreened. All electrons are taken to have one mean free path λ, which isn't calculated. Correlations that make electrons heavier are left out."], "values": {"plasma_frequency_eV": 3.51, "rms_fermi_velocity_1e5_m_per_s": 5.11, "resistivity_times_mean_free_path_1e-16_ohm_m2": 21.7, "lowest_plasma_frequency_eV": 3.31, "highest_plasma_frequency_eV": 3.6, "resistivity_times_mean_free_path_along_best_axis_1e-16_ohm_m2": 20.4, "resistivity_times_mean_free_path_along_worst_axis_1e-16_ohm_m2": 24.6}, "structure": {"cell": {"a": 7.078, "c": 4.234}, "sites": [["Y", "3f", 0.4108, 0, 0], ["Ag", "1a", 0, 0, 0], ["Ga", "3g", 0.7559, 0, 0.5], ["Ge", "2d", "1/3", "2/3", 0.5]], "relaxed_in": "r²SCAN", "starting_structure": "a calculated one from the Alexandria database"}, "ground_state": {"method": "r²SCAN", "program": "dft", "energy_above_hull_meV_per_atom": 80, "magnetic_order": "none"}, "notes_on_the_results": {"notes": ["The plasma frequency is 3.60 eV in the ab plane and 3.31 along c, with a root mean square of 3.51. On their own k-mesh, these sums have 0.37 states per eV and atom at the Fermi level.", "The resistivity times λ is 20.4 × 10⁻¹⁶ Ω m² in the ab plane and 24.6 along c, with a harmonic mean of 21.7."]}, "run_times": {"this_property": ["r²SCAN single point with band energies (9 atoms, 324 k-points, bands at 48 k-points): 23 s on 4 vCPUs (AMD EPYC).", "r²SCAN single point with band energies, 2 runs (9 atoms, 324 k-points): 12 s (bands at 126 k-points) and 16 s (bands at 320 k-points) on 16 vCPUs (AMD EPYC).", "BoltzTraP2, band interpolation and Boltzmann transport, 2 runs (9 atoms, 6 bands): 5 s (48 irreducible k-points) and 5 s (126 irreducible k-points) on 4 vCPUs (AMD EPYC).", "Together these used 9.7 vCPU-minutes."]}}